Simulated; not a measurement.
{"formula": "NiGe", "space_group": "Pnma", "property": "plasma frequency and Fermi velocity", "method": {"name": "r²SCAN", "program": "The DFT code and BoltzTraP2 26.3.1", "known_error": "In our tests on 28 metals, its plasma frequencies missed the measured ones by 13% in the median and were mostly too high, most of all in the magnets Fe and FeSn, at 1.7 and 2.6 times the measured."}, "notes": ["BoltzTraP2 interpolated the bands from 2142 irreducible k-points. The sums over the Fermi surface are at 300 K, without spin–orbit coupling. The plasma frequency is Drude's, unscreened. All electrons are taken to have one mean free path λ, which isn't calculated. Correlations that make electrons heavier are left out."], "structure": {"cell": {"a": 5.295, "b": 3.464, "c": 5.794}, "sites": [["Ni", "4c", 0.0053, 0.25, 0.1925], ["Ge", "4c", 0.1904, 0.25, 0.5869]], "relaxed_in": "r²SCAN", "starting_structure": "a measured one from the Crystallography Open Database"}, "values": {"plasma_frequency_eV": 5.14, "rms_fermi_velocity_1e5_m_per_s": 6.95, "resistivity_times_mean_free_path_1e-16_ohm_m2": 13.4, "lowest_plasma_frequency_eV": 4.69, "highest_plasma_frequency_eV": 5.49, "resistivity_times_mean_free_path_along_best_axis_1e-16_ohm_m2": 11.9, "resistivity_times_mean_free_path_along_worst_axis_1e-16_ohm_m2": 16.5}, "ground_state": {"method": "r²SCAN", "program": "dft", "energy_above_hull_meV_per_atom": 0, "magnetic_order": "none"}, "notes_on_the_results": {"notes": ["The plasma frequency is 5.49 eV along b, 5.22 along a and 4.69 along c, with a root mean square of 5.14.", "The resistivity times λ is 11.9 × 10⁻¹⁶ Ω m² along a, 12.7 along b and 16.5 along c, with a harmonic mean of 13.4."]}, "run_times": {"this_property": ["r²SCAN single point with band energies (8 atoms, 400 k-points, bands at 132 k-points): 14 s on 4 vCPUs (AMD EPYC).", "r²SCAN single point with band energies, 7 runs (8 atoms, 400 k-points): from 16 s (bands at 320 k-points) to 43 s (bands at 1,071 k-points) on 16 vCPUs, summing to 3.3 min.", "BoltzTraP2, band interpolation and Boltzmann transport, 4 runs (8 atoms, 6 bands): from 10 s (315 irreducible k-points) to 34 s (2,142 irreducible k-points) on 4 vCPUs (AMD EPYC), summing to 69 s.", "Together these used 58 vCPU-minutes."]}}